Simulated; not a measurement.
{"what": "Modifying a surface, as before an etch: OH replaced by Cl, on a rearranged form of hydroxylated β-Ga₂O₃(010), with terminal OH and bridging OH", "coverage": "3 exchanges in the cell, which is 2.2 per nm², or 3/2 for each (1×1) cell of the unreconstructed face", "series": "The coverage changes, through 1, 3, 7 and 10 in the cell.", "method": "Plane-wave PAW DFT in our DFT code, with a smooth cutoff centred on 570 eV, a Γ-centred 2×2 mesh, a dipole correction, and Gaussian smearing of 0.02 eV, extrapolated to zero. Slabs and gases were relaxed in r²SCAN+rVV10. RPBE, rev-vdW-DF2 and HSE06 are single points on the r²SCAN+rVV10 structures and lattice, and of those only rev-vdW-DF2 has dispersion. The cell keeps the untreated lattice, so a modified layer can be strained. Energies have no zero-point, thermal or spin–orbit terms, and none is a barrier. Each slab's energy had a search for lower electronic states, spin-polarised ones included (a lighter one in HSE06). Each gas is the lowest of a few shapes, in each functional's own lowest spin, which needn't be the measured ground state.", "starting_surface": "Ga₄₈H₃₂O₈₈, over 137.4 Å². The slab was cut from the bulk crystal, with 6 planes, of which the lowest 2 are held. Water was split on it, at places that were sought with the learned potential PET-MAD and ranked in r²SCAN+rVV10. Its back has the same ending, which is held too. All that, and any count in its name, describes the surface as it was first made. A further search with nothing added, on learned potentials and then in DFT, found a rearranged form, which is the start here. Its energy against the first, in eV a cell, is -0.88 in r²SCAN+rVV10, +0.19 in RPBE and -0.45 in rev-vdW-DF2. Back bonds broken: 10 Ga–O. New ones: 11 Ga–O. It has 6 fewer OH and 3 more H₂O. Atoms other than H, N, O, S and halogens that lie over 1.2 Å from the first places that they best match: 7 Ga (up to 1.9 Å). A real surface needn't have this form.", "search": "Basin hopping with short anneals, on the learned potentials PET-MAD-XS and PET-MAD-S (1.6), which have no spin, tried 4,602 structures, with the added atoms on the surface, in its bonds and beneath it. The lowest from a search that began on the surface as it was first made was a start and a candidate too. The lowest structures at a neighbouring coverage (after a further search) and with other added elements were also tried here, first on a learned potential. The structure shown was missed by this coverage's own search, and made from the lowest with another element in the added one's place. The surface's own atoms could move, but none was added or lost beyond the exchange, which fixes only the net composition. A structure didn't count if a molecule had come off (but for a hydride that hydrogen bonds hold), if two like added atoms had bonded, if one lay among the held atoms, or if it stood over 6 Å above the starting top. DFT calculated 21 of them and relaxed 18, with PET-MAD-S choosing the optimiser's steps. The lowest in this cell needn't be the real surface's form, nor one that it can reach.", "known_errors": "This surface's values haven't been checked against measurements. On elemental metals, r²SCAN+rVV10 overbound 14 measured adatoms by a mean 12% of their bonds (0.41 eV), and RPBE erred by 5%. Against nine measured enthalpies of reactions among main-group gases, the bare electronic energies were off by a mean 2% (0.16 eV) in r²SCAN+rVV10, 8% in RPBE, 5% in rev-vdW-DF2 and 2% in HSE06. Against four of tungsten's fluorides, which also lack spin–orbit coupling, r²SCAN+rVV10 overbound by a mean 7% (0.9 eV). Removal energies haven't been checked against measurements, and aren't etch rates. They can jump by several eV between coverages, with how well the hole heals. Of about 1,600 whose remaining atoms another calculation also reached, a fifth were over 10% lower with the rest in its lowest known form. RPBE's removal energies can be far below the others'. In one test each on Si, TiN and HfO₂, relaxing the slabs in RPBE at its own volume raised them by 1, 5 and 19% (up to 0.65 eV), which closed under a fifth of that difference. A second search, twice as hard and from another seed, ended over 0.05 eV a cell above or below the first in 3 of 78 plain overlayers, and in 33 of 76 rebuilt layers. Those 33 differed by a median 3% of the mean reaction energy (0.04 eV), and four by over 10%. On the same structures and one k-point, VASP differed from our DFT code by a mean 0.7% in both 173 reaction energies (0.01 eV) and 100 removal energies (0.03 eV).", "lowest_structure_in_r²SCAN+rVV10": "The added atoms lie on the surface, and break none of its back bonds. The starting surface had 1 H₂O more.", "reaction_energies_eV (negative is downhill)": [{"reaction": "OH(surface) + HCl(g) → Cl(surface) + H₂O(g)", "mean_from_the_starting_surface": {"r²SCAN+rVV10": -0.41, "RPBE": -0.43, "rev-vdW-DF2": -0.37, "HSE06": -0.45}, "methods_on_its_sign": "they agree", "mean_from_1_to_3_in_the_cell": {"r²SCAN+rVV10": -0.38, "RPBE": -0.43, "rev-vdW-DF2": -0.34, "HSE06": -0.44}}, {"reaction": "OH(surface) + 1/2 Cl₂(g) → Cl(surface) + 1/2 O₂(g) + 1/2 H₂(g)", "mean_from_the_starting_surface": {"r²SCAN+rVV10": 1.11, "RPBE": 1.03, "rev-vdW-DF2": 1.2, "HSE06": 1.19}, "methods_on_its_sign": "they agree"}], "the_modified_layer": {"about": "All in r²SCAN+rVV10, as means over each group. For the surface's own atoms, two numbers are the values before and after the modification. Bonds are judged by distance. A back bond joins two of the starting surface's atoms, other than H and terminal groups, and counts as broken once it's 25% longer or another atom has gone into it. ICOHP (more negative for a stronger covalent bond, and not a bond energy) and the bond order ICOBI come from our DFT code's own, still provisional projection, and compare only between bonds of the same elements. Bader's charges are left out where their basins are in doubt. Löwdin's depend on the projection, and show only trends.", "added_atoms": [{"atoms": "3 Cl, bonded to 1 Ga", "height_over_those_Å": 1.95, "Bader_charge_e": -0.63, "Löwdin_charge_e": -0.3, "Cl–Ga": {"length_Å": 2.205, "ICOHP_eV": -6.44, "ICOBI": 0.79}}], "lowest_and_highest_added_atom_over_the_starting_top_Å": [-0.33, -0.12], "mean_distance_to_the_nearest_like_added_atom_Å": {"Cl": 4.57}, "the_surface's_atoms": [{"atoms": "3 Ga, bonded to 1 Cl of the added atoms", "rise_Å": 0.11, "Bader_charge_e": [1.96, 1.9], "change_of_Löwdin_charge_e": -0.12, "back_bonds_an_atom": {"before": 3.3, "kept": 3.3}, "kept_back_bonds": {"to": "O", "length_Å": [1.86, 1.885], "ICOHP_eV": [-5.93, -5.49], "ICOBI": [0.615, 0.573]}}], "broken_back_bonds_in_the_cell": 0}, "levels_eV": {"about": "The edges are the highest filled and lowest empty levels on the mesh, from the vacuum over the top face. The whole slab's are often states of its untreated back, so the upper half's take only levels with a third or more of their weight above about the starting slab's middle, and can jump by 1 eV or more as a level crosses that share. They are a thin slab's, which may be surface states, and aren't the bulk's ionisation energy or electron affinity.", "edges": {"r²SCAN+rVV10": {"before": {"whole_slab": [-6.31, -2.84], "upper_half": [-6.39, -2.84]}, "after": {"whole_slab": [-7.05, -3.54], "upper_half": [-7.13, -3.54]}}, "HSE06": {"before": {"whole_slab": [-7.13, -2.46], "upper_half": [-7.17, -2.46]}, "after": {"whole_slab": [-7.89, -3.17], "upper_half": [-7.93, -3.17]}}}, "rise_of_the_vacuum_level_over_the_held_atoms'_potential": {"r²SCAN+rVV10": 0.76, "RPBE": 0.76, "rev-vdW-DF2": 0.71, "HSE06": 0.78}}, "other_structures": {"others_that_r²SCAN+rVV10_relaxed_to_within_0.01_to_0.2_eV_a_cell": 2, "some_with_other_sites_or_bonds (which needn't be the next lowest)": [{"r²SCAN+rVV10_energy_above_this_one_eV_a_cell": 0.14, "added_atoms": "3 Cl bonded to 1 Ga. Broken bonds of the surface's own: 2."}, {"r²SCAN+rVV10_energy_above_this_one_eV_a_cell": 0.32, "added_atoms": "3 Cl bonded to 1 Ga. Broken bonds of the surface's own: 15. New ones: 7."}]}, "structure": {"about": "Relaxed in r²SCAN+rVV10, in Cartesian Å, and without its 104 deepest atoms.", "cell": [[11.595, 0.0, 0.0], [-2.913, 11.854, 0.0], [0.0, 0.0, 31.0]], "added": ["Cl 4.30 3.88 13.66", "Cl -1.09 8.09 13.61", "Cl 10.05 4.16 13.44"], "others": ["H 7.17 11.31 13.66", "H 1.45 11.14 13.56", "H 7.24 0.79 13.50", "H -1.47 10.92 13.48", "O 4.32 11.81 13.01", "O 10.14 0.16 13.00", "O -1.45 11.75 12.99", "O 4.31 0.04 12.96", "O 4.54 7.70 12.93", "H 3.75 7.07 12.69", "H 5.28 7.11 12.64", "H 5.70 5.15 12.52", "H 2.20 2.12 12.47", "H -0.32 5.64 12.43", "H 8.47 9.41 12.29", "H 9.00 5.62 12.21", "H 1.99 5.97 12.16", "H 7.42 6.03 11.95", "O 2.88 6.22 11.86", "O 6.03 5.77 11.85", "O 8.43 6.31 11.82", "Ga 11.58 0.02 11.73", "Ga 5.79 0.01 11.73", "Ga 8.68 0.02 11.71", "Ga 4.31 2.95 11.69", "O 2.74 1.91 11.68", "Ga -0.04 11.64 11.68", "O 0.13 6.08 11.67", "Ga 10.06 2.89 11.62", "O 5.94 9.98 11.57", "O 0.05 1.94 11.55", "Ga -0.28 8.05 11.54", "O 2.91 9.93 11.53", "O 8.57 1.90 11.52", "Ga 4.46 8.99 11.52", "O 5.79 1.92 11.52", "O 8.66 9.93 11.50", "O 0.20 9.81 11.45", "O 1.47 0.06 10.29", "O 1.39 11.83 10.29", "O 7.24 11.82 10.28", "O 7.25 0.06 10.26", "Ga 7.18 2.10 10.19", "O 4.30 4.01 10.19", "O 10.11 4.06 10.17", "Ga 2.81 6.88 10.16", "Ga 7.26 9.81 10.15", "Ga 5.88 4.98 10.14", "Ga 1.58 9.82 10.13", "Ga 1.31 2.07 10.12", "Ga 0.08 4.99 10.10", "O 1.25 7.89 10.10", "Ga 8.62 7.03 10.07", "O 1.57 3.95 10.06", "O -1.36 7.83 10.05", "O 4.34 7.89 10.05", "O 7.06 7.93 10.02", "O 7.38 3.97 10.02"]}, "run_times": ["r²SCAN+rVV10 relaxation of the starting surface in our DFT code, with other functionals' single points, 2 runs (168 atoms): 1,103 to 1,606 s each on 16 vCPUs (AMD EPYC, Intel Xeon Platinum 8488C).", "r²SCAN+rVV10 relaxations of a gas in our DFT code, with other functionals' single points, 5 runs (2 to 3 atoms): 29 to 800 s each on 8 vCPUs (AMD EPYC).", "relaxations with the treatment undone, on the learned potential PET-MAD-S (1.6): 725 s on 16 vCPUs (AMD EPYC 9755).", "HSE06 single points in our DFT code, from r²SCAN+rVV10's states, 2 runs (165 to 168 atoms): 57 to 64 s each on one H100.", "basin hopping on the learned potentials PET-MAD-XS and PET-MAD-S (1.6), 4 runs (165 atoms): 2,525 to 3,435 s each on 16 vCPUs (AMD EPYC, Intel Xeon).", "r²SCAN+rVV10 relaxations of a coverage's candidates in our DFT code, with other functionals' single points, 2 runs (165 atoms): 2,416 to 5,985 s each on 16 vCPUs (AMD EPYC 9755).", "relaxations with a learned potential, and not DFT (165 atoms): 3 s on one shared H100.", "a look for atoms to remove, on the learned potential PET-MAD-S (1.6): 1 s on 16 vCPUs (Intel Xeon 6975P-C)."]}